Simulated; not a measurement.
{"formula": "Ti2Cu3Al3", "space_group": "Pmmm", "property": "optical response and colour of a metal", "method": {"name": "r²SCAN", "program": "dft", "known_error": "In our tests on 21 metals, its reflectance near 633 nm missed the measured one by 4 percentage points in the median, but by 19 to 28 in copper, TiN and AuAl₂, and in an earlier test by 38 in VN."}, "notes": ["The spectrum is that of independent particles, without local fields or spin–orbit coupling. The free electrons' damping isn't calculated, but taken as 0.1 eV. The transitions between bands are smeared by 0.1 eV, and their lifetimes, which would smooth peaks and dips, are left out.", "A reflectance is a flat surface's at normal incidence, and the colour is that of its mirror reflection in daylight. They and ε are means over polarisations. The film is free-standing and has that mean ε, and the sunlight is AM1.5G. The sphere is far smaller than the wavelength, and a value for a range is a mean over photon energy.", "r²SCAN puts the filled d bands of Cu too high, so any transitions from them begin too low, in a true metal by some tenths of an eV. These are the figures of the magnetic order that is given, and can change much with that order. The plasma energy and colour can be far off if the moments are false.", "The lowest plasmon is taken as the first energy at which ε₁ rises through zero with an ε₂ under 2, or under 5 if that zero is sharp. The strongest peak of energy loss can lie far higher. Over 8 eV ε₁ often grazes zero, so the plasmon can be many eV wide, and another zero could have counted. Its energy hasn't been tested against measurement."], "caution": "The crystal's structure or ground state is in some doubt; see the notes after the results.", "values": {"unscreened_plasma_energy_of_free_electrons_eV": 3.44, "least_unscreened_plasma_energy_over_polarisations_eV": 2.89, "polarisation_of_plasmon_and_onset": "along a", "lowest_plasmon_eV": 16.48, "interband_onset_eV": null, "reflectance_percent": {"450 nm": 43, "550 nm": 44, "633 nm": 47, "650 nm": 48}, "permittivity_at_633_nm": {"ε1": 0.37, "ε2": 13}, "interband_ε2": {"0.5 eV": 77, "0.75 eV": 44, "1 eV": 32, "1.25 eV": 21, "1.5 eV": 17, "2 eV": 13, "3 eV": 12, "5 eV": 12}, "colour_CIELAB": {"L*": 73, "a*": 0, "b*": 1, "C*": 1}, "sunlight_absorbed_by_an_opaque_piece_percent": 44, "daylight_through_a_10_nm_film_percent": 32, "width_of_hyperbolic_range_eV": 0.0, "absorption_of_a_small_sphere_in_water_um2_per_um3": {"400 to 700 nm": 17, "700 to 1350 nm": 7.0}, "mean_interband_ε2_from_800_to_2500_nm": 34}, "structure": {"cell": {"a": 3.834, "b": 3.909, "c": 7.531}, "sites": [["Ti", "2q", 0, 0, 0.2492], ["Cu", "1b", 0.5, 0, 0], ["Cu", "2t", 0.5, 0.5, 0.2498], ["Al", "1d", 0.5, 0, 0.5], ["Al", "1e", 0, 0.5, 0], ["Al", "1g", 0, 0.5, 0.5]], "relaxed_in": "r²SCAN", "starting_structure": "a calculated one from the Alexandria database"}, "ground_state": {"method": "r²SCAN", "program": "dft", "energy_above_hull_meV_per_atom": 99, "magnetic_order": "antiferromagnetic", "kind_of_order_is_decided_in_this_method": false}, "notes_on_the_results": {"notes": ["The free electrons' plasma energy is 3.44 eV (3.7 along a, 3.6 along b and 2.9 along c). The plasmon is given for light polarised along a, where the crystal conducts best. That polarisation's ε₁ first rises through zero at 2.01 eV, but with an ε₂ of 11 that is too damped to count as a plasmon. The lowest zero that is sharp, or has little loss, is the plasmon at 16.48 eV.", "For light polarised along a, the ε₂ of the transitions between bands is already over 1 at 0.3 eV, the lowest energy that is looked at, so no onset is given. A clear window, in which it stays under 1 just above the plasmon, is looked for only where the plasmon lies under 5 eV.", "At 633 nm, by axis, ε is −1.1 + 11i along a, 3.5 + 16i along b and −1.3 + 12i along c. Depending on the polarisation, it reflects 46% along a, 47% along b and 48% along c, a contrast of 2 points.", "The absorption of a small sphere of it in water has no strong, clear peak between 0.5 and 5 eV, but rises to 43 μm² per μm³ by 5 eV. The sphere's plasmon needs ε₁ near −3.5 and a small ε₂.", "From 4.03 eV to 5.29 eV, ε₁ is negative for one polarisation and positive for another, and that is the widest of several such stretches. But to count as hyperbolic it has to be larger in size than ε₂ in both, and no such range is 0.05 eV wide. Within that stretch it comes nearest at 4.80 eV, where ε is 0.59 + 13i along a, 2.6 + 13i along b and −2.6 + 13i along c.", "The remaining notes are on the crystal's structure and ground state.", "The magnetic order is undecided, since the lowest states are too close to rank with confidence. Only some starts reach its moments, and DFT often gives such a metal moments that the real one lacks, so this one's may not be real."]}, "run_times": {"this_property": ["r²SCAN single point with independent-particle optics (8 atoms, 800 k-points, 400-point k-mesh for the optics, 93 bands, k·p interpolation between the k-points, spin-polarised): 63 s on 16 vCPUs (AMD EPYC)."]}}